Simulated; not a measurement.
{"formula": "Cs2S2O7", "space_group": "C2/c", "property": "band gap", "method": {"name": "HSE06, without phonons or spin–orbit coupling, but for the values that name the coupling", "program": "dft"}, "values": {"band_gap_eV": 7.13, "gap_type": "direct", "valence_top_at": "Γ", "conduction_bottom_at": "Γ", "least_direct_gap_eV": 7.13, "band_gap_with_spin_orbit_eV": 7.13}, "structure": {"cell": {"a": 13.516, "b": 7.917, "c": 7.995, "beta": 90.56}, "sites": [["Cs", "8f", 0.144, 0.1609, 0.3313], ["S", "8f", 0.0946, 0.312, 0.8397], ["O", "4e", 0, 0.5895, 0.25], ["O", "8f", 0.0538, 0.2093, 0.9726], ["O", "8f", 0.1401, 0.2118, 0.7088], ["O", "8f", 0.1539, 0.4537, 0.895]], "relaxed_in": "r²SCAN", "starting_structure": "a guess, made by putting other elements into another crystal's structure, and relaxing or resizing it with learned potentials"}, "ground_state": {"method": "r²SCAN", "program": "dft", "energy_above_hull_meV_per_atom": 0, "band_gap_eV": 6.0, "magnetic_order": "none"}, "notes_on_the_results": {"notes": ["Spin–orbit coupling doesn't change the gap in r²SCAN on this structure, and so is taken not to change HSE06's."], "on_the_method": {"known_error": "In our tests on 19 crystals other than halides to which it gave over 6 eV, HSE06 missed the measured gap, mostly an edge of absorption, by 0.65 eV on average, and was usually too narrow."}}, "run_times": {"this_property": ["HSE06 single point with band energies (22 atoms, 18 k-points, bands at 5 k-points): 29 s on 16 vCPUs (Intel Xeon).", "r²SCAN+SOC single point with band energies (22 atoms, 24 k-points, with a search for the band edges over many further k-points): 34 s on 16 vCPUs (Intel Xeon).", "Together these used 17 vCPU-minutes.", "Of these, the runs added for a study of the band edges with spin–orbit coupling (methods run: r²SCAN+SOC) used 9.1 vCPU-minutes.", "A calculation may also rest on runs that weren't added for it."]}}